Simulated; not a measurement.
{"formula": "Y5IrCu4", "space_group": "P4/mmm", "property": "relaxed structure and formation energy", "method": {"name": "r²SCAN", "program": "dft", "known_error": "On alloys and other crystals with few anions or none in our tests, it missed measured formation enthalpies by 0.05 eV per atom and volumes by 1.5% on average. Its competing phases and elements may have used any of our builds. Put on one zero, their energies agreed within 0.13 meV per atom in nine of ten, but about one magnetic run in fifty ended in another state."}, "notes": ["A learned potential took the relaxation's first steps, and DFT finished it. No distortion of lower symmetry was looked for, except any that an order of spins or orbitals brings, so the crystal may be unstable against one.", "The values with spin–orbit coupling rest on a further run, with no atom moved. All the others leave it out.", "The hull is built from a list of measured and predicted phases of these elements, in the same method. Most of those were relaxed by a learned potential and then loosely by DFT, which in a few left the potential's cell as it was.", "In our tests the cohesive energies of 22 transition metals missed by 0.4 eV per atom on average, and a compound carries its elements' errors in proportion.", "The states at the Fermi level are averaged over about 0.1 eV.", "A label such as Y1 counts that element's sites, in the structure's order.", "The formation energy is relative to hcp Y (ferromagnetic in r²SCAN, unlike the real metal; the moments lower that metal by about 40 meV per Y atom), fcc Ir and fcc Cu.", "Our list of phases has no other structure of this formula, so none was compared."], "structure": {"cell": {"a": 3.456, "c": 17.303}, "sites": [["Y", "1a", 0, 0, 0], ["Y", "2g", 0, 0, 0.2009], ["Y", "2g", 0, 0, 0.4038], ["Ir", "1d", 0.5, 0.5, 0.5], ["Cu", "2h", 0.5, 0.5, 0.0991], ["Cu", "2h", 0.5, 0.5, 0.3002]], "relaxed_in": "r²SCAN", "before_relaxation": {"source": "a calculated one from the Alexandria database", "space_group": "P4/mmm", "cell": {"a": 3.477, "c": 17.42}, "sites": [["Y", "1a", 0, 0, 0], ["Y", "2g", 0, 0, 0.2018], ["Y", "2g", 0, 0, 0.4047], ["Ir", "1d", 0.5, 0.5, 0.5], ["Cu", "2h", 0.5, 0.5, 0.0999], ["Cu", "2h", 0.5, 0.5, 0.2998]]}}, "values": {"formation_energy_eV_per_atom": -0.354, "energy_above_hull_meV_per_atom": 46, "cohesive_energy_eV_per_atom": 4.68, "band_gap_eV": 0.0, "states_at_fermi_level_per_eV_per_atom": 0.67, "unenhanced_sommerfeld_coefficient_mJ_per_K2_per_mol_of_atoms": 1.58, "density_g_per_cm3": 7.16, "volume_Å3_per_atom": 20.66, "magnetic_order": "none", "formation_energy_with_spin_orbit_eV_per_atom": -0.348, "band_gap_with_spin_orbit_eV": 0.0, "states_at_fermi_level_with_spin_orbit_per_eV_per_atom": 0.68, "dimensions_of_bonding": 3, "is_polar": false, "nearest_neighbours_Å": {"Y–Ir": 2.96, "Y–Cu": 2.99}, "neighbours": {"Y1": "8 Cu at 2.99 Å and 6 Y (4 at 3.46 and 2 at 3.48 Å)", "Y2": "8 Cu (4 at 2.99 and 4 at 3.01 Å) and 6 Y (4 at 3.46, 1 at 3.48 and 1 at 3.51 Å)", "Y3": "4 Ir at 2.96 Å, 4 Cu at 3.03 Å and 6 Y (1 at 3.33, 4 at 3.46 and 1 at 3.51 Å)", "Ir": "8 Y at 2.96 Å, 4 Ir at 3.46 Å and 2 Cu at 3.46 Å", "Cu1": "8 Y (4 at 2.99 and 4 at 3.01 Å) and 6 Cu (1 at 3.43, 4 at 3.46 and 1 at 3.48 Å)", "Cu2": "8 Y (4 at 2.99 and 4 at 3.03 Å), 5 Cu (4 at 3.46 and 1 at 3.48 Å) and 1 Ir at 3.46 Å"}, "lowest_mixture_of_other_formulas": [{"formula": "YCu", "space_group": "Pnma", "share_of_atoms": 0.6, "formation_energy_eV_per_atom": -0.242, "structure_is_from": "the Materials Project"}, {"formula": "Y2IrCu", "space_group": "P2_1/m", "share_of_atoms": 0.4, "formation_energy_eV_per_atom": -0.636, "structure_is_from": "Alexandria"}], "energy_above_that_mixture_meV_per_atom": 46}, "notes_on_the_results": {"notes": ["No lower state came from starting with parallel or opposed spins. The first, coarse run had moments, which died in the relaxation."]}, "run_times": {"relaxation_and_ground_state": ["The learned potential PET-MAD, first guess at the structure, which DFT may not use (10 atoms): 10 s on 4 vCPUs (AMD EPYC).", "r²SCAN single point, 9 runs: from 8 s (10 atoms, 196 k-points, light settings) to 27 s (20 atoms, 72 k-points, spin-polarised, light settings) on 4 vCPUs (AMD EPYC), summing to 2.3 min.", "r²SCAN single point, 3 runs (20 atoms, spin-polarised, light settings): from 13 s (81 k-points) to 23 s (72 k-points) on 16 vCPUs (AMD EPYC), summing to 55 s.", "r²SCAN relaxation, 2 runs (10 atoms, 256 k-points, spin-polarised, 5 steps): 24 to 25 s each on 16 vCPUs (AMD EPYC).", "r²SCAN single point with band energies (10 atoms, 256 k-points, bands at 126 k-points): 10 s on 16 vCPUs (AMD EPYC).", "r²SCAN single point with density of states (10 atoms, 98 k-points, 784-point k-mesh for the density of states): 19 s on 4 vCPUs (AMD EPYC).", "r²SCAN+SOC single point with density of states (10 atoms, 98 k-points, 784-point k-mesh for the density of states): 23 s on 16 vCPUs (AMD EPYC).", "Together these used 48 vCPU-minutes."]}}